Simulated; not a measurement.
{"formula": "MgAgAu2", "space_group": "I4/mmm", "property": "electron–phonon coupling and superconductivity", "method": {"name": "Harmonic phonons and their coupling to the electrons by linear response in PBEsol, with spin–orbit coupling, and then the isotropic Eliashberg equations, with an assumed μ* of 0.13, the conventional value (arXiv:cond-mat/9604124), which we take at the phonons' root mean square energy", "program": "dft", "known_error": "In our tests on 11 heavy superconductors it gave 0.4 to 3.4 times the measured transition temperatures, and typically 0.8 times."}, "notes": ["The mesh of phonons stands for a supercell 11 Å wide. The electrons' smearing of 0.4 eV, with which the phonons were calculated, can hide a weak charge-density wave. For the sums over the Fermi surface, the phonons and their coupling were interpolated onto a much denser mesh.", "A transition temperature of zero means that none was found down to 0.1 K.", "It's in PBEsol since we don't run r²SCAN's linear response with spin–orbit coupling."], "caution": "Some of these results are doubtful; see the notes after them.", "values": {"electron_phonon_coupling_lambda": 0.26, "lambda_by_the_element_that_moves": {"Mg": 0.03, "Ag": 0.05, "Au": 0.17}, "three_lowest_branches_share_of_lambda_percent": 47, "most_strongly_coupled_share_of_the_zone_that_gives_half_of_lambda_percent": 42, "superconducting_temperature_K": 0.0, "superconducting_temperature_at_other_mu_star_K": {"0.10": 0, "0.16": 0}, "superconducting_temperature_anisotropic_K": 0.0, "sommerfeld_coefficient_with_phonon_enhancement_mJ_per_K2_per_mol_of_formula_units": 3.5, "states_of_both_spins_at_fermi_level_per_eV_per_atom": 0.3, "plasma_energy_eV": 8.1, "root_mean_square_fermi_speed_1e6_m_per_s": 1.2, "coupling_weighted_logarithmic_mean_phonon_energy_meV": 9.6, "coupling_weighted_root_mean_square_phonon_energy_meV": 13, "lambda_times_mean_square_phonon_energy_meV2": 46, "phonon_energy_below_which_half_of_lambda_lies_meV": 9.0, "highest_phonon_energy_meV": 29}, "structure": {"cell": {"a": 4.181, "c": 7.927}, "sites": [["Mg", "2a", 0, 0, 0], ["Ag", "2b", 0, 0, 0.5], ["Au", "4d", 0, 0.5, 0.25]], "relaxed_in": "r²SCAN", "starting_structure": "a calculated one from the Open Quantum Materials Database"}, "ground_state": {"method": "r²SCAN", "program": "dft", "energy_above_hull_meV_per_atom": 5, "magnetic_order": "none"}, "notes_on_the_results": {"notes": ["The values aren't for the structure given, but for the one to which it relaxes again in PBEsol without spin–orbit coupling, where its volume is 2.5% smaller and its cell's proportions change by 2%.", "With an eighth of the points on the mesh for the Fermi surface, λ comes out 2% higher. The full mesh's density of states is within 3% of the converged one. The phonons' own mesh wasn't refined. At q = (0.5, 0, 0.5) in the reciprocal axes of the cell that is given, where a distortion would double the primitive cell, the phonons are merely interpolated, so an instability there could be missed."]}, "run_times": {"this_property": ["PBEsol single point (4 atoms, 128 k-points): 5 s on 4 vCPUs (Intel Xeon).", "PBEsol relaxation (4 atoms, 600 k-points, 11 steps): 12 s on 4 vCPUs (Intel Xeon).", "PBEsol relaxation (4 atoms, 3,456 k-points, 6 steps): 11 s on 16 vCPUs (Intel Xeon).", "PBEsol+SOC DFPT electron–phonon coupling with its ground state, Boltzmann resistivity and Eliashberg equations (4 atoms, 432 k-points, 16-point q-mesh, 8,192-point fine k- and q-mesh): 3.4 h on 60 vCPUs (Intel Xeon).", "Together these used 203 vCPU-hours."]}}